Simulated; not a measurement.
{"series": "Wet etching of YCl₂(H₂O)–OY(OH)₂(H₂O), with 3 further water molecules", "what_changes": "the etchant", "about": "These values are gathered from the members' own records, and the series may have further members that aren't given here. A pair of members is compared in the methods that have both. The methods disagree on it if two put it in opposite orders, each by more than any stated margin, and it's otherwise too close to tell if one is within that margin. Signs are counted likewise. A percentage is null where the mean size is within the margin. Agreement between methods doesn't show that they're right.", "quantities": [{"quantity": "the free-energy barrier at 25 °C, in kJ/mol, as the largest rise from the separate reactants, their complex or an intermediate", "methods_and_checks": ["Each cluster is a free molecule, whose name gives the bond that breaks after a dash, or as atoms 1 and 2 of its SMILES, and one step's rate isn't a film's etch rate. The functionals' values are def2-TZVPD single points by PySCF 2.15.1, in SMD water unless another continuum is named, on B3LYP-D4's structures, which a learned potential proposed, and with B3LYP-D4's vibrations. Any CCSD(T) is Psi4 1.11's DLPNO, with MP2's correction to the basis limit and ωB97M-V's solvation. The separate reactants are the cluster alone, and the etchant with its waters, each at 1 mol/L but for water, which is pure. Every method's barrier is along the path whose top is the lowest found by ωB97M-V, though it may start from a minimum beside that path, and every method's highest free energy is on that same path, which needn't be the lowest by the other methods. These calculations missed their check against measurements. ωB97M-V's barriers are 13 kJ/mol (17%) off on average for molecules in water, and order 49 of 53 clearly different pairs rightly, but its differences are about as far off as the measured ones are large. Against films' etch rates it's 27 kJ/mol (30%) off for Si, Ge and their compounds, and 44 (54%) too low for metals' oxides. It orders only 24 of 35 clear pairs of films rightly, and wrongly makes nitride faster than silica in dilute HF, and Ge slower than Si in H₂O₂.", "A metal starts with at most four neighbours here, fewer than it has in many solids, and so may react far more easily than its film. Its levels include its uptake of water, which is taken to be fast, so they aren't like for like with a nonmetal's. It can take up only the case's own few waters, which it shares with any second metal, so it may still have too few.", {"for": ["OH⁻", "H₃O⁺ (hydrolysis)"], "about": "Water's own path also runs in such a bath, so a barrier above water's doesn't mean that this etchant slows the step."}, {"for": ["HF with H₃O⁺", "HCl"], "about": "The etchant's parts start together, and the cost of bringing them together from a dilute bath is left out."}], "members": [{"member": "water", "note": "Hydrolysis. The cluster's form has OH(Y) and OH(Y)(Y) in place of the named form's O(Y)(Y) and OH₂(Y), since none was found that is clearly lower by ωB97M-V.", "ωB97M-V": 58.3, "PBE0-D3(BJ)": 47.2, "r²SCAN-D4": 49.2, "LC-ωPBE-D3(BJ)": 53.3, "ωB97M-V in C-PCM": 73.4}, {"member": "OH⁻", "note": "Hydrolysis. The cluster's form has OH(Y) and OH(Y)(Y) in place of the named form's O(Y)(Y) and OH₂(Y), since none was found that is clearly lower by ωB97M-V.", "ωB97M-V": 48.1, "PBE0-D3(BJ)": 50.9, "r²SCAN-D4": 46.8, "LC-ωPBE-D3(BJ)": 50.6, "ωB97M-V in C-PCM": 51.2}, {"member": "H₃O⁺ (hydrolysis)", "note": "Hydrolysis. The cluster's form has OH(Y) and OH(Y)(Y) in place of the named form's O(Y)(Y) and OH₂(Y), since none was found that is clearly lower by ωB97M-V.", "ωB97M-V": 59.2, "PBE0-D3(BJ)": 49.7, "r²SCAN-D4": 50.3, "LC-ωPBE-D3(BJ)": 55.5, "ωB97M-V in C-PCM": 81.5}, {"member": "HF", "note": "Binding first. The cluster's form has OH(Y) and OH(Y)(Y) in place of the named form's O(Y)(Y) and OH₂(Y), since none was found that is clearly lower by ωB97M-V. Its record lists a doubt.", "ωB97M-V": 54.7, "PBE0-D3(BJ)": 42.4, "r²SCAN-D4": 43.6, "LC-ωPBE-D3(BJ)": 49.8, "ωB97M-V in C-PCM": 60.9}, {"member": "F⁻", "note": "Binding first. The cluster's form has OH(Y) and OH(Y)(Y) in place of the named form's O(Y)(Y) and OH₂(Y), since none was found that is clearly lower by ωB97M-V.", "ωB97M-V": 54.0, "PBE0-D3(BJ)": 47.7, "r²SCAN-D4": 46.3, "LC-ωPBE-D3(BJ)": 51.0, "ωB97M-V in C-PCM": 69.1}, {"member": "HF₂⁻", "note": "Binding first. The cluster's form has OH(Y) and OH(Y)(Y) in place of the named form's O(Y)(Y) and OH₂(Y), since none was found that is clearly lower by ωB97M-V.", "ωB97M-V": 52.2, "PBE0-D3(BJ)": 42.1, "r²SCAN-D4": 45.7, "LC-ωPBE-D3(BJ)": 48.1, "ωB97M-V in C-PCM": 62.7}, {"member": "HF with H₃O⁺", "note": "Binding first. Its zero leaves out the coming together of HF and H₃O⁺ from a dilute bath, whose free energy is +21 kJ/mol by ωB97M-V at 1 mol/L, from three waters round each. The cluster's form has OH(Y) and OH(Y)(Y) in place of the named form's O(Y)(Y) and OH₂(Y), since none was found that is clearly lower by ωB97M-V.", "ωB97M-V": 35.1, "PBE0-D3(BJ)": 35.9, "r²SCAN-D4": 30.9, "LC-ωPBE-D3(BJ)": 34.4, "ωB97M-V in C-PCM": 22.1}, {"member": "H₃PO₄", "note": "Binding first. The cluster's form has OH(Y) and OH(Y)(Y) in place of the named form's O(Y)(Y) and OH₂(Y), since none was found that is clearly lower by ωB97M-V.", "ωB97M-V": 50.1, "PBE0-D3(BJ)": 41.5, "r²SCAN-D4": 41.2, "LC-ωPBE-D3(BJ)": 45.2, "ωB97M-V in C-PCM": 74.7}, {"member": "HCl", "note": "Binding first. Its zero leaves out the coming together of Cl⁻ and H₃O⁺ from a dilute bath, whose free energy is +22 kJ/mol by ωB97M-V at 1 mol/L, from three waters round each. The cluster's form has OH(Y) and OH(Y)(Y) in place of the named form's O(Y)(Y) and OH₂(Y), since none was found that is clearly lower by ωB97M-V.", "ωB97M-V": 52.0, "PBE0-D3(BJ)": 47.2, "r²SCAN-D4": 47.3, "LC-ωPBE-D3(BJ)": 48.6, "ωB97M-V in C-PCM": 47.2}, {"member": "H₂O₂, keeping its O–O bond", "note": "Binding first. The cluster's form has OH(Y) and OH(Y)(Y) in place of the named form's O(Y)(Y) and OH₂(Y), since none was found that is clearly lower by ωB97M-V. Its record lists a doubt.", "ωB97M-V": 49.8, "PBE0-D3(BJ)": 37.2, "r²SCAN-D4": 33.9, "LC-ωPBE-D3(BJ)": 42.8, "ωB97M-V in C-PCM": 59.0}], "agreement": {"margin": 4.0, "all methods": {"on_each_member's_sign": {"agree": 10, "disagree": 0}, "on_each_pair's_order": {"agree": 14, "disagree": 11, "too_close_to_tell": 20}}, "PBE0-D3(BJ) against ωB97M-V": {"on_each_member's_sign": {"agree": 10, "disagree": 0}, "on_each_pair's_order": {"agree": 17, "disagree": 2, "too_close_to_tell": 26}, "mean_difference": -7.17, "mean_absolute_difference_as_percent_of_the_mean_size": 15.4, "mean_absolute_difference_in_changes_between_members_as_percent_of_their_mean_size": 84.4}, "r²SCAN-D4 against ωB97M-V": {"on_each_member's_sign": {"agree": 10, "disagree": 0}, "on_each_pair's_order": {"agree": 16, "disagree": 0, "too_close_to_tell": 29}, "mean_difference": -7.83, "mean_absolute_difference_as_percent_of_the_mean_size": 15.2, "mean_absolute_difference_in_changes_between_members_as_percent_of_their_mean_size": 64.7}, "LC-ωPBE-D3(BJ) against ωB97M-V": {"on_each_member's_sign": {"agree": 10, "disagree": 0}, "on_each_pair's_order": {"agree": 23, "disagree": 0, "too_close_to_tell": 22}, "mean_difference": -3.42, "mean_absolute_difference_as_percent_of_the_mean_size": 7.6, "mean_absolute_difference_in_changes_between_members_as_percent_of_their_mean_size": 40.0}, "ωB97M-V in C-PCM against ωB97M-V": {"on_each_member's_sign": {"agree": 10, "disagree": 0}, "on_each_pair's_order": {"agree": 25, "disagree": 1, "too_close_to_tell": 19}, "mean_difference": 8.83, "mean_absolute_difference_as_percent_of_the_mean_size": 24.1, "mean_absolute_difference_in_changes_between_members_as_percent_of_their_mean_size": 189.7}}}, {"quantity": "the path's highest free energy above the separate reactants at 25 °C, in kJ/mol", "methods_and_checks": ["Each cluster is a free molecule, whose name gives the bond that breaks after a dash, or as atoms 1 and 2 of its SMILES, and one step's rate isn't a film's etch rate. The functionals' values are def2-TZVPD single points by PySCF 2.15.1, in SMD water unless another continuum is named, on B3LYP-D4's structures, which a learned potential proposed, and with B3LYP-D4's vibrations. Any CCSD(T) is Psi4 1.11's DLPNO, with MP2's correction to the basis limit and ωB97M-V's solvation. The separate reactants are the cluster alone, and the etchant with its waters, each at 1 mol/L but for water, which is pure. Every method's barrier is along the path whose top is the lowest found by ωB97M-V, though it may start from a minimum beside that path, and every method's highest free energy is on that same path, which needn't be the lowest by the other methods. These calculations missed their check against measurements. ωB97M-V's barriers are 13 kJ/mol (17%) off on average for molecules in water, and order 49 of 53 clearly different pairs rightly, but its differences are about as far off as the measured ones are large. Against films' etch rates it's 27 kJ/mol (30%) off for Si, Ge and their compounds, and 44 (54%) too low for metals' oxides. It orders only 24 of 35 clear pairs of films rightly, and wrongly makes nitride faster than silica in dilute HF, and Ge slower than Si in H₂O₂.", "A metal starts with at most four neighbours here, fewer than it has in many solids, and so may react far more easily than its film. Its levels include its uptake of water, which is taken to be fast, so they aren't like for like with a nonmetal's. It can take up only the case's own few waters, which it shares with any second metal, so it may still have too few.", {"for": ["OH⁻", "H₃O⁺ (hydrolysis)"], "about": "Water's own path also runs in such a bath, so a barrier above water's doesn't mean that this etchant slows the step."}, {"for": ["HF with H₃O⁺", "HCl"], "about": "The etchant's parts start together, and the cost of bringing them together from a dilute bath is left out."}], "members": [{"member": "water", "ωB97M-V": -53.2, "PBE0-D3(BJ)": -36.6, "r²SCAN-D4": -55.9, "LC-ωPBE-D3(BJ)": -48.1, "ωB97M-V in C-PCM": -101.1}, {"member": "OH⁻", "ωB97M-V": -69.4, "PBE0-D3(BJ)": -46.1, "r²SCAN-D4": -66.3, "LC-ωPBE-D3(BJ)": -55.7, "ωB97M-V in C-PCM": -143.6}, {"member": "H₃O⁺ (hydrolysis)", "ωB97M-V": -104.7, "PBE0-D3(BJ)": -85.9, "r²SCAN-D4": -100.0, "LC-ωPBE-D3(BJ)": -99.0, "ωB97M-V in C-PCM": -143.7}, {"member": "HF", "ωB97M-V": -95.9, "PBE0-D3(BJ)": -70.8, "r²SCAN-D4": -90.1, "LC-ωPBE-D3(BJ)": -86.4, "ωB97M-V in C-PCM": -141.6}, {"member": "F⁻", "ωB97M-V": -61.8, "PBE0-D3(BJ)": -38.9, "r²SCAN-D4": -62.4, "LC-ωPBE-D3(BJ)": -47.3, "ωB97M-V in C-PCM": -132.9}, {"member": "HF₂⁻", "ωB97M-V": -83.2, "PBE0-D3(BJ)": -63.1, "r²SCAN-D4": -86.0, "LC-ωPBE-D3(BJ)": -72.9, "ωB97M-V in C-PCM": -144.1}, {"member": "HF with H₃O⁺", "ωB97M-V": -183.7, "PBE0-D3(BJ)": -145.8, "r²SCAN-D4": -166.4, "LC-ωPBE-D3(BJ)": -169.3, "ωB97M-V in C-PCM": -226.8}, {"member": "H₃PO₄", "ωB97M-V": -130.1, "PBE0-D3(BJ)": -115.2, "r²SCAN-D4": -126.9, "LC-ωPBE-D3(BJ)": -129.3, "ωB97M-V in C-PCM": -150.8}, {"member": "HCl", "ωB97M-V": -106.4, "PBE0-D3(BJ)": -83.1, "r²SCAN-D4": -93.9, "LC-ωPBE-D3(BJ)": -100.1, "ωB97M-V in C-PCM": -166.9}, {"member": "H₂O₂, keeping its O–O bond", "ωB97M-V": -76.3, "PBE0-D3(BJ)": -58.7, "r²SCAN-D4": -85.6, "LC-ωPBE-D3(BJ)": -69.1, "ωB97M-V in C-PCM": -125.8}], "agreement": {"margin": 4.0, "all methods": {"on_each_member's_sign": {"agree": 10, "disagree": 0}, "on_each_pair's_order": {"agree": 31, "disagree": 4, "too_close_to_tell": 10}}, "PBE0-D3(BJ) against ωB97M-V": {"on_each_member's_sign": {"agree": 10, "disagree": 0}, "on_each_pair's_order": {"agree": 43, "disagree": 0, "too_close_to_tell": 2}, "mean_difference": 22.1, "mean_absolute_difference_as_percent_of_the_mean_size": 22.9, "mean_absolute_difference_in_changes_between_members_as_percent_of_their_mean_size": 16.1}, "r²SCAN-D4 against ωB97M-V": {"on_each_member's_sign": {"agree": 10, "disagree": 0}, "on_each_pair's_order": {"agree": 41, "disagree": 0, "too_close_to_tell": 4}, "mean_difference": 3.12, "mean_absolute_difference_as_percent_of_the_mean_size": 6.4, "mean_absolute_difference_in_changes_between_members_as_percent_of_their_mean_size": 20.9}, "LC-ωPBE-D3(BJ) against ωB97M-V": {"on_each_member's_sign": {"agree": 10, "disagree": 0}, "on_each_pair's_order": {"agree": 42, "disagree": 0, "too_close_to_tell": 3}, "mean_difference": 8.75, "mean_absolute_difference_as_percent_of_the_mean_size": 9.1, "mean_absolute_difference_in_changes_between_members_as_percent_of_their_mean_size": 12.5}, "ωB97M-V in C-PCM against ωB97M-V": {"on_each_member's_sign": {"agree": 10, "disagree": 0}, "on_each_pair's_order": {"agree": 35, "disagree": 3, "too_close_to_tell": 7}, "mean_difference": -51.3, "mean_absolute_difference_as_percent_of_the_mean_size": 53.1, "mean_absolute_difference_in_changes_between_members_as_percent_of_their_mean_size": 43.5}}}, {"quantity": "the free energy of the whole reaction with the neutral reagent, between separate molecules with no explicit water at 25 °C, in kJ/mol", "methods_and_checks": ["Each cluster is a free molecule, whose name gives the bond that breaks after a dash, or as atoms 1 and 2 of its SMILES, and one step's rate isn't a film's etch rate. The functionals' values are def2-TZVPD single points by PySCF 2.15.1, in SMD water unless another continuum is named, on B3LYP-D4's structures, which a learned potential proposed, and with B3LYP-D4's vibrations. Any CCSD(T) is Psi4 1.11's DLPNO, with MP2's correction to the basis limit and ωB97M-V's solvation. The separate reactants are the cluster alone, and the etchant with its waters, each at 1 mol/L but for water, which is pure.", "Against eight measured equilibria, ωB97M-V's net reactions are 28 kJ/mol (109%) too favourable for the four in which HF replaces a borate's OH, and 6 (47%) off on average for the rest.", {"for": ["HF"], "about": "Against the NBS tables (Wagman et al., J. Phys. Chem. Ref. Data 11, Suppl. 2, 1982), ωB97M-V in SMD hydrates a lone HF 14 kJ/mol (43%) too weakly, and a water 4 kJ/mol (16%) too strongly, which by itself makes the side with HF too high."}], "members": [{"member": "water", "note": "The form of [OH][Y]([OH])(<-[OH2])[O][Y](<-[OH2])([Cl])[Cl] that is used has OH(Y) and OH(Y)(Y) in place of the named form's O(Y)(Y) and OH₂(Y), since none was found that is clearly lower by ωB97M-V.", "ωB97M-V": 39.2, "PBE0-D3(BJ)": 45.9, "r²SCAN-D4": 42.7, "LC-ωPBE-D3(BJ)": 43.3, "CCSD(T)": 40.5, "ωB97M-V in C-PCM": 45.8}, {"member": "HF", "note": "The form of [OH][Y]([OH])(<-[OH2])[O][Y](<-[OH2])([Cl])[Cl] that is used has OH(Y) and OH(Y)(Y) in place of the named form's O(Y)(Y) and OH₂(Y), since none was found that is clearly lower by ωB97M-V.", "ωB97M-V": -24.8, "PBE0-D3(BJ)": -18.1, "r²SCAN-D4": -23.4, "LC-ωPBE-D3(BJ)": -24.2, "CCSD(T)": -22.3, "ωB97M-V in C-PCM": -10.0}, {"member": "H₃PO₄", "note": "The form of [OH][Y]([OH])(<-[OH2])[O][Y](<-[OH2])([Cl])[Cl] that is used has OH(Y) and OH(Y)(Y) in place of the named form's O(Y)(Y) and OH₂(Y), since none was found that is clearly lower by ωB97M-V.", "ωB97M-V": -7.8, "PBE0-D3(BJ)": -3.9, "r²SCAN-D4": -4.2, "LC-ωPBE-D3(BJ)": -7.4, "CCSD(T)": -8.4, "ωB97M-V in C-PCM": 8.3}, {"member": "HCl", "note": "The form of [OH][Y]([OH])(<-[OH2])[O][Y](<-[OH2])([Cl])[Cl] that is used has OH(Y) and OH(Y)(Y) in place of the named form's O(Y)(Y) and OH₂(Y), since none was found that is clearly lower by ωB97M-V.", "ωB97M-V": -21.3, "PBE0-D3(BJ)": -19.0, "r²SCAN-D4": -18.1, "LC-ωPBE-D3(BJ)": -16.6, "CCSD(T)": -22.5, "ωB97M-V in C-PCM": -8.9}, {"member": "H₂O₂, keeping its O–O bond", "note": "The form of [OH][Y]([OH])(<-[OH2])[O][Y](<-[OH2])([Cl])[Cl] that is used has OH(Y) and OH(Y)(Y) in place of the named form's O(Y)(Y) and OH₂(Y), since none was found that is clearly lower by ωB97M-V.", "ωB97M-V": 27.7, "PBE0-D3(BJ)": 34.8, "r²SCAN-D4": 25.5, "LC-ωPBE-D3(BJ)": 34.9, "CCSD(T)": 24.4, "ωB97M-V in C-PCM": 31.4}], "agreement": {"margin": 4.0, "all methods": {"on_each_member's_sign": {"agree": 4, "disagree": 1}, "on_each_pair's_order": {"agree": 9, "disagree": 0, "too_close_to_tell": 1}}, "PBE0-D3(BJ) against ωB97M-V": {"on_each_member's_sign": {"agree": 4, "disagree": 0, "too_close_to_tell": 1}, "on_each_pair's_order": {"agree": 9, "disagree": 0, "too_close_to_tell": 1}, "mean_difference": 5.34, "mean_absolute_difference_as_percent_of_the_mean_size": 22.1, "mean_absolute_difference_in_changes_between_members_as_percent_of_their_mean_size": 7.0}, "r²SCAN-D4 against ωB97M-V": {"on_each_member's_sign": {"agree": 5, "disagree": 0}, "on_each_pair's_order": {"agree": 9, "disagree": 0, "too_close_to_tell": 1}, "mean_difference": 1.9, "mean_absolute_difference_as_percent_of_the_mean_size": 11.5, "mean_absolute_difference_in_changes_between_members_as_percent_of_their_mean_size": 7.7}, "LC-ωPBE-D3(BJ) against ωB97M-V": {"on_each_member's_sign": {"agree": 5, "disagree": 0}, "on_each_pair's_order": {"agree": 9, "disagree": 0, "too_close_to_tell": 1}, "mean_difference": 3.4, "mean_absolute_difference_as_percent_of_the_mean_size": 14.1, "mean_absolute_difference_in_changes_between_members_as_percent_of_their_mean_size": 10.0}, "CCSD(T) against ωB97M-V": {"on_each_member's_sign": {"agree": 5, "disagree": 0}, "on_each_pair's_order": {"agree": 9, "disagree": 0, "too_close_to_tell": 1}, "mean_difference": -0.26, "mean_absolute_difference_as_percent_of_the_mean_size": 7.4, "mean_absolute_difference_in_changes_between_members_as_percent_of_their_mean_size": 8.0}, "ωB97M-V in C-PCM against ωB97M-V": {"on_each_member's_sign": {"agree": 4, "disagree": 1}, "on_each_pair's_order": {"agree": 9, "disagree": 0, "too_close_to_tell": 1}, "mean_difference": 10.7, "mean_absolute_difference_as_percent_of_the_mean_size": 44.4, "mean_absolute_difference_in_changes_between_members_as_percent_of_their_mean_size": 18.6}}}]}